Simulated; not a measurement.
{"formula": "AgCuPO4", "space_group": "I-4", "property": "phonon spectrum", "method": {"name": "harmonic phonons by finite displacements in r²SCAN", "program": "The DFT code for the forces and phonopy 4.13 for the interpolation, with our own scripts for the force constants and sums", "known_error": "In our tests of r²SCAN on magnetic insulators, mostly with a U, the highest optical frequency at Γ, without any longitudinal shift, was typically 1% from the measured one and at worst 35% (17 crystals), and the entropy, which lacks the spins' part, up to 22% too low (4)."}, "notes": ["The force constants are from frozen waves at 6 distinct wavevectors, on a superlattice that is at least 11 Å across.", "In its magnetic state the force constants repeat in a cell 2 times the primitive one, in which modes are counted.", "The LO–TO splitting is from Born charges and ε∞ found by perturbation theory with PBEsol+U, on the crystal as relaxed in PBEsol+U, with a U of 7 eV on Cu, so the longitudinal modes and the highest frequency are less sure than the rest.", "The modes are counted in a larger cell than the crystal's primitive one, and each wave holds several of the crystal's own. So Γ, the zone's boundary and a wave that doubles the cell are here the larger cell's, and no frequency counts as the crystal's value at one of those.", "The sums over the modes are given whether or not the crystal survives to each temperature, and leave out anharmonicity, thermal expansion and the spins' part.", "An instability between the calculated wavevectors could be missed, as could a weak one to a uniform strain.", "The Debye temperature is that of a Debye spectrum with the same mean frequency, and can lie far from the usual one, which rests on the sound waves.", "Wavevectors q are in the reciprocal axes of the conventional cell.", "The remaining notes are on the crystal's structure and ground state.", "r²SCAN binds monovalent Cu in oxides too weakly against divalent Cu and the metal, by about 0.1 eV for each Cu atom in our test against measurement. So it makes Cu₂O unstable against CuO and Cu, though the real one is stable.", "r²SCAN can choose the wrong magnetic order, or give one to a crystal that really has none."], "caution": "The crystal's structure or ground state is in some doubt; see the notes after the results.", "values": {"has_imaginary_modes": false, "highest_frequency_cm-1": 1038, "dispersion_in_the_larger_cell_cm-1": {"(ζ, 0, 0)": {"ζ = 0": [0, 0, 0, 55, 61, 61, 87, 103, 103, 105, 118, 127, 129, 164, 186, 186, 201, 201, 310, 310, 311, 322, 338, 338, 372, 375, 480, 488, 527, 564, 590, 594, 594, 599, 926, 932, 962, 979, 996, 996, 1013, 1014], "ζ = 1/4*": [32, 41, 55, 74, 81, 85, 90, 95, 101, 107, 125, 127, 140, 156, 173, 189, 190, 205, 290, 311, 315, 320, 336, 345, 368, 379, 483, 489, 535, 559, 586, 589, 600, 601, 927, 931, 964, 981, 986, 993, 1022, 1023], "ζ = 1/2": [51, 52, 69, 70, 84, 85, 94, 96, 113, 113, 142, 142, 151, 151, 169, 169, 206, 206, 277, 277, 316, 316, 353, 353, 373, 373, 488, 488, 550, 550, 581, 581, 603, 603, 930, 930, 972, 972, 985, 986, 1030, 1030]}, "(ζ, ζ, 0)": {"ζ = 0": [0, 0, 0, 55, 61, 61, 87, 103, 103, 105, 118, 127, 129, 164, 186, 186, 201, 201, 310, 310, 311, 322, 338, 338, 372, 375, 480, 488, 527, 564, 590, 594, 594, 599, 926, 932, 962, 979, 996, 996, 1013, 1014], "ζ = 1/4*": [42, 55, 62, 80, 84, 90, 94, 98, 109, 110, 122, 134, 154, 155, 177, 181, 185, 212, 281, 292, 304, 321, 348, 352, 367, 384, 486, 491, 540, 556, 586, 588, 596, 597, 928, 931, 966, 980, 984, 992, 1026, 1028], "ζ = 1/2": [57, 57, 73, 73, 84, 84, 84, 85, 117, 119, 128, 128, 181, 181, 198, 198, 220, 220, 244, 244, 294, 294, 355, 355, 392, 392, 492, 492, 556, 556, 577, 577, 591, 591, 931, 931, 969, 969, 985, 985, 1036, 1038]}, "(0, 0, ζ)": {"ζ = 0": [0, 0, 0, 55, 61, 61, 87, 103, 103, 117, 127, 127, 163, 164, 186, 186, 201, 201, 310, 310, 311, 322, 322, 338, 372, 375, 480, 489, 532, 564, 590, 590, 594, 594, 926, 932, 979, 979, 996, 996, 1003, 1013], "ζ = 1/4*": [30, 30, 45, 61, 61, 61, 86, 108, 108, 110, 126, 126, 165, 167, 185, 185, 196, 196, 312, 312, 318, 321, 321, 339, 367, 369, 483, 489, 538, 560, 591, 591, 594, 594, 927, 931, 981, 981, 993, 993, 1008, 1015], "ζ = 1/2": [52, 52, 52, 52, 67, 68, 93, 93, 120, 120, 121, 121, 168, 169, 187, 187, 187, 187, 316, 316, 317, 317, 333, 333, 362, 362, 488, 488, 550, 550, 592, 592, 592, 592, 929, 929, 986, 986, 987, 987, 1016, 1016]}}, "density_of_states": {"bin_width_cm-1": 100, "percent_of_modes": [18, 22, 7, 14, 5, 14, 1, 0, 0, 14, 5]}, "mean_frequency_cm-1": 407, "mean_frequency_by_element_cm-1": {"Ag": 92, "Cu": 182, "P": 610, "O": 491}, "debye_temperature_of_the_mean_frequency_K": 780, "widest_gap_cm-1": 322, "branch_groups": [{"branches": 18, "range_cm-1": [0, 220], "kinetic_energy_percent": {"O": 35, "Ag": 33, "Cu": 26}}, {"branches": 8, "range_cm-1": [244, 393], "kinetic_energy_percent": {"O": 71, "Cu": 15, "P": 13}}, {"branches": 2, "range_cm-1": [480, 493], "kinetic_energy_percent": {"O": 84, "P": 16}}, {"branches": 2, "range_cm-1": [527, 564], "kinetic_energy_percent": {"O": 82, "P": 15}}, {"branches": 4, "range_cm-1": [577, 604], "kinetic_energy_percent": {"O": 78, "P": 19}}, {"branches": 2, "range_cm-1": [926, 932], "kinetic_energy_percent": {"O": 100}}, {"branches": 4, "range_cm-1": [962, 996], "kinetic_energy_percent": {"O": 59, "P": 41}}, {"branches": 2, "range_cm-1": [1003, 1038], "kinetic_energy_percent": {"O": 59, "P": 41}}], "zero_point_energy_meV_per_atom": 75.6, "vibrational_free_energy_meV_per_atom": {"50 K": 75, "100 K": 73, "200 K": 60, "298 K": 41, "600 K": -53, "1000 K": -230}, "vibrational_entropy_J_per_K_mol_atoms": {"50 K": 2.6, "100 K": 7.5, "200 K": 15.7, "298 K": 22.2, "600 K": 36.4, "1000 K": 48.3}, "isochoric_heat_capacity_J_per_K_mol_atoms": {"50 K": 4.8, "100 K": 9.3, "200 K": 14.7, "298 K": 17.9, "600 K": 22.3, "1000 K": 23.9}, "isochoric_specific_heat_at_298_K_J_per_g_K": 0.47, "mean_on_site_force_constant_N_per_m": {"Ag": 68, "Cu": 174, "P": 904, "O": 315}, "rms_displacement_along_one_axis_at_298_K_Å": {"Ag": 0.114, "Cu": 0.1, "P": 0.083, "O": 0.109}, "rms_displacement_along_one_axis_at_0_K_Å": {"Ag": 0.045, "Cu": 0.046, "P": 0.042, "O": 0.061}, "rms_displacement_by_axis_at_298_K_Å": {"Ag": {"c": 0.14, "perpendicular to c": 0.098}, "Cu": {"c": 0.131, "perpendicular to c": 0.08}, "P": {"c": 0.101, "perpendicular to c": 0.072}, "O": {"c": 0.132, "perpendicular to c": 0.095}}}, "structure": {"cell": {"a": 5.528, "c": 5.864}, "sites": [["Ag", "2a", 0, 0, 0], ["Cu", "2b", 0, 0, 0.5], ["P", "2c", 0, 0.5, 0.25], ["O", "8g", 0.1309, 0.3091, 0.3984]], "relaxed_in": "r²SCAN", "starting_structure": "a calculated one from the Alexandria database"}, "ground_state": {"method": "r²SCAN", "program": "dft", "energy_above_hull_meV_per_atom": 31, "magnetic_order": "antiferromagnetic"}, "notes_on_the_results": {"notes": ["At Γ the optical modes are at 55, 61 (×2), 87, 103 (×2), 105, 117, 127 (×2), 164, 186 (×2), 201 (×2), 310 (×2), 311, 322 (×2), 338, 371, 375, 480, 488, 527, 564, 590 (×2), 594 (×2), 926, 932, 962, 979 (×2), 996 (×2) and 1013 cm⁻¹. That is without the field of a longitudinal wave, with which the highest is 1014 cm⁻¹.", "On the zone's boundary, where a wave doubles the cell, the lowest mode at each point is 51 cm⁻¹ at q = (1/2, 0, 0), 52 cm⁻¹ at q = (0, 0, 1/2), 53 cm⁻¹ at q = (1/2, 0, 1/2), 57 cm⁻¹ at q = (1/2, 1/2, 0) and 63 cm⁻¹ at q = (1/2, 1/2, 1/2). The softest has 72% of its kinetic energy on Ag and 22% on Cu, and moves the atoms mostly along c. Ag moves furthest.", "The forces are those of its calculated antiferromagnetic order at 0 K.", "The dispersion's lines are in the reciprocal axes of the conventional cell, and run from Γ up to the wave that doubles the cell in which modes are counted, so each point also has the modes that are folded onto it. A point with * is interpolated, which is least sure for the lowest branches, and can make a real mode imaginary. At ζ = 0 the longitudinal modes have their shift for that direction.", "The remaining notes are on the crystal's structure and ground state.", "Another structure of this formula, a measured one (COD 4332531) in space group P2_1/c, lies 28 meV per atom below the crystal.", "Without a U, the gap in r²SCAN of a compound with moments on an open d shell can be several times too narrow."]}, "run_times": {"this_property": ["r²SCAN single point, 101 runs (spin-polarised): from 50 s (28 atoms, 144 k-points) to 8.3 min (56 atoms, 72 k-points) on 16 vCPUs, summing to 5.0 h.", "PBEsol+U single point, 2 runs (28 atoms, 3×3×3 k-mesh, spin-polarised): 28 to 31 s each on 4 vCPUs (Intel Xeon).", "PBEsol+U single point, 2 runs (28 atoms, spin-polarised): 28 s (128 k-points) and 41 s (5×5×5 k-mesh) on 16 vCPUs (Intel Xeon).", "PBEsol+U search for the lowest filling of the orbitals (28 atoms, 2×2×2 k-mesh, spin-polarised, light settings): 20 s on 4 vCPUs (Intel Xeon).", "PBEsol+U relaxation (28 atoms, 4×4×4 k-mesh, spin-polarised, 7 steps): 21 s on 16 vCPUs (AMD EPYC).", "PBEsol+U single point with band energies, 2 runs (28 atoms, 5×5×5 k-mesh, spin-polarised): 23 s (bands at 23 k-points) and 29 s (bands at 63 k-points) on 16 vCPUs (AMD EPYC).", "PBEsol+U DFPT permittivity and Born charges with their ground state (28 atoms, 5×5×5 k-mesh, further k-points of its own for the field's response, spin-polarised): 5.3 min on 16 vCPUs (Intel Xeon).", "phonopy, phonon spectrum and thermal properties from given force constants (14 atoms): 5 s on 4 vCPUs (Intel Xeon).", "phonopy, phonon density of states from given force constants (14 atoms): 2 s on 4 vCPUs (Intel Xeon).", "phonopy, phonon dispersion from given force constants (14 atoms): 1 s on 4 vCPUs (Intel Xeon).", "Together these used 82 vCPU-hours."]}}